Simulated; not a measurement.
{"material": "amorphous Tb₀.₉Hf₀.₁O₁.₅₅ on Ga₂AsP", "family": "amorphous insulators on silicon, germanium and other cubic channels", "design": {"channel": "Ga2AsP", "host": "Tb", "guest": "Hf", "share": 0.1, "nitrogen": 0}, "what": "one periodic stack of amorphous Tb₀.₉Hf₀.₁O₁.₅₅ and Ga₂AsP(001), with two interfaces", "formula": "Ga48Hf5Tb42As20O85P20", "method": "A stack is periodic, with two abrupt interfaces on Ga₂AsP(001), and has no native oxide, interlayer, hydrogen or fixed charge. Both of the channel's faces end in Ga. The insulator has just enough extra anions to take the electrons of the faces' cut bonds. The channel is an unstrained, ordered cell of eight atoms, and not a random alloy. The insulator was melted and quenched between the faces by the learned potential PET-MAD, with every mass set to 25 u, under restraints that keep the channel whole, its back bonds free of anions, the anions apart and the film unpolarised. Then r²SCAN relaxed it for up to about eight steps at one k-point, with the channel's inner planes held, and lined up the two sides by the potentials at their atoms. The insulator's edges are medians over 6 cells of the glass alone, which PET-MAD quenched and r²SCAN relaxed. They are from PBE0 with 1/ε∞ of exact exchange, in one snapshot of PET-MAD's zero-point and 300 K vibrations. The channel's edges are HSE06's at r²SCAN's lattice, with the valence edge raised as spin–orbit coupling raises r²SCAN's. The code is our DFT code, but for the channel's lattice and spin–orbit shift and the glass's ε∞, which are VASP's.", "check_against_measurements": {"summary": "This method failed its check, against internal photoemission from one group on 12 channels and photoemission from seven groups on silicon. Between channels, a change in the insulator's conduction edge over the channel's valence edge was 0.68 eV off (root mean square), where 0.5 was allowed and predicting no change gives 0.70. A change of insulator was 0.69 eV off for electrons, against 0.64, and 0.87 for holes, against 0.92. Without silica, both were about twice as far off as predicting no change. Against internal photoemission, the conduction edges of insulators other than silica lay 0.5 eV too low on silicon, on average, and 0.5 eV too high on germanium. Barriers for holes were 0.7 eV too high on average, and Al₂O₃'s and HfO₂'s on silicon 0.9 to 2.3 eV too high. Nine of the alloy channels weren't compared, SiGe among them. The channel's gap, which the barrier for electrons subtracts, is unchecked, as are the density, the permittivity and the bonds.", "properties": {}}, "known_limit": "Where our DFT code holds a lanthanide's 4f shell in the core, it uses pslibrary's PAW files with an added f projector. That projector was set by agreement with VASP, so a repeat in VASP isn't wholly independent.", "caveats": ["The potential feels no long-range field, and it sets where the ions near the interface end up, and so the interface's dipole. Melting eight pairs again in r²SCAN moved their mean barriers by up to 0.7 eV, and the standard errors leave that out.", "A stack has a gap if r²SCAN gives it over 0.3 eV at its one k-point. The others are averaged in, and the mean is unsound if they are the majority.", "The learned potential treated Tb as Y. DFT has Tb with its 4f shell in the core, so the edges leave out any 4f levels.", "By our own rule, a cell is partly crystallised if its cations' strongest Bragg peak is over half a perfect crystal's. Glassy ones have 0.15 to 0.4 of it, and some lie between.", "The hybrid's gaps of these glasses can miss those of real films by about 2 eV either way. Silica's is 9.9 eV against a measured 8.9 (Afanas'ev and Stesmans, 2000)."], "this_stack": {"electron_barrier_ev": 1.311, "hole_barrier_ev": 2.581, "r2scan_gap_at_one_k_point_ev": 2.049}, "mean_of_all_stacks": {"electron_barrier_ev": 1.497, "hole_barrier_ev": 2.395, "percent_with_a_gap": 100.0}, "partly_crystallised": false, "strongest_bragg_peak_of_the_cations": 0.338, "mean_atom_of_the_channel_faces": {"bonds_to_insulator_anions": 2.0, "bonds_to_insulator_cations": 0.0, "bonds_along_the_face": 0.0, "share_with_under_four_bonds": 0.0}, "largest_force_left_ev_angstrom": 0.046, "quench_ps": 13.8, "structure_from_learned_potential": {"lattice_angstrom": [[11.115, 0.0, 0.0], [0.0, 11.115, 0.0], [0.0, 0.0, 31.335]], "sites_fractional": [["Ga", 0.0155, 0.0212, 0.4422], ["Ga", 0.2485, 0.2217, 0.4389], ["Ga", 0.0148, 0.4759, 0.4483], ["Ga", 0.2652, 0.7823, 0.4557], ["Ga", 0.4931, 0.9798, 0.4426], ["Ga", 0.7711, 0.2953, 0.4515], ["Ga", 0.5167, 0.5072, 0.4432], ["Ga", 0.7244, 0.7281, 0.4467], ["P", 0.1339, 0.368, 0.3997], ["As", 0.3876, 0.1173, 0.3958], ["P", 0.1276, 0.8751, 0.404], ["As", 0.3657, 0.628, 0.4062], ["P", 0.6328, 0.3789, 0.4006], ["As", 0.8656, 0.1345, 0.4025], ["P", 0.6282, 0.8689, 0.3993], ["As", 0.886, 0.6234, 0.4063], ["Ga", 0.0031, 0.2495, 0.3555], ["Ga", 0.2447, 0.9965, 0.355], ["Ga", 0.005, 0.7498, 0.358], ["Ga", 0.2473, 0.5033, 0.3564], ["Ga", 0.5113, 0.2536, 0.3546], ["Ga", 0.7455, 0.0012, 0.3555], ["Ga", 0.4983, 0.7461, 0.3566], ["Ga", 0.7543, 0.5068, 0.3566], ["P", 0.125, 0.125, 0.3104], ["As", 0.375, 0.375, 0.3104], ["P", 0.125, 0.625, 0.3104], ["As", 0.375, 0.875, 0.3104], ["P", 0.625, 0.125, 0.3104], ["As", 0.875, 0.375, 0.3104], ["P", 0.625, 0.625, 0.3104], ["As", 0.875, 0.875, 0.3104], ["Ga", 0.0044, 0.0, 0.266], ["Ga", 0.2456, 0.25, 0.266], ["Ga", 0.0044, 0.5, 0.266], ["Ga", 0.2456, 0.75, 0.266], ["Ga", 0.5044, 0.0, 0.266], ["Ga", 0.7456, 0.25, 0.266], ["Ga", 0.5044, 0.5, 0.266], ["Ga", 0.7456, 0.75, 0.266], ["P", 0.125, 0.375, 0.2217], ["As", 0.375, 0.125, 0.2217], ["P", 0.125, 0.875, 0.2217], ["As", 0.375, 0.625, 0.2217], ["P", 0.625, 0.375, 0.2217], ["As", 0.875, 0.125, 0.2217], ["P", 0.625, 0.875, 0.2217], ["As", 0.875, 0.625, 0.2217], ["Ga", 0.0044, 0.25, 0.1774], ["Ga", 0.2456, 0.0, 0.1774], ["Ga", 0.0044, 0.75, 0.1774], ["Ga", 0.2456, 0.5, 0.1774], ["Ga", 0.5044, 0.25, 0.1774], ["Ga", 0.7456, 0.0, 0.1774], ["Ga", 0.5044, 0.75, 0.1774], ["Ga", 0.7456, 0.5, 0.1774], ["P", 0.125, 0.125, 0.133], ["As", 0.375, 0.375, 0.133], ["P", 0.125, 0.625, 0.133], ["As", 0.375, 0.875, 0.133], ["P", 0.625, 0.125, 0.133], ["As", 0.875, 0.375, 0.133], ["P", 0.625, 0.625, 0.133], ["As", 0.875, 0.875, 0.133], ["Ga", 0.0025, 0.004, 0.086], ["Ga", 0.2479, 0.2494, 0.0871], ["Ga", 0.0039, 0.5047, 0.0883], ["Ga", 0.2469, 0.7473, 0.0875], ["Ga", 0.5034, 0.0058, 0.0882], ["Ga", 0.7494, 0.2447, 0.0865], ["Ga", 0.5064, 0.5017, 0.0895], ["Ga", 0.7383, 0.7536, 0.0889], ["P", 0.1363, 0.3884, 0.0437], ["As", 0.3829, 0.1302, 0.0404], ["P", 0.1249, 0.8746, 0.0435], ["As", 0.3914, 0.6329, 0.0432], ["P", 0.6249, 0.3744, 0.0455], ["As", 0.8815, 0.1307, 0.035], ["P", 0.6274, 0.8869, 0.0433], ["As", 0.8621, 0.626, 0.0452], ["Ga", 0.0007, 0.2946, 0.9973], ["Ga", 0.2554, 0.9956, 0.9995], ["Ga", 0.9813, 0.7596, 0.0036], ["Ga", 0.2905, 0.4825, 0.9992], ["Ga", 0.5089, 0.2678, 0.995], ["Ga", 0.7621, 0.9786, 0.9927], ["Ga", 0.4909, 0.7945, 0.9961], ["Ga", 0.7541, 0.4835, 0.0004], ["O", 0.3869, 0.364, 0.9694], ["O", 0.5551, 0.5149, 0.6126], ["O", 0.7354, 0.2303, 0.6571], ["O", 0.8585, 0.9808, 0.6587], ["Tb", 0.5114, 0.5693, 0.7199], ["O", 0.0122, 0.1229, 0.6028], ["Hf", 0.4958, 0.991, 0.6538], ["O", 0.1495, 0.2912, 0.5607], ["O", 0.3002, 0.5549, 0.5737], ["O", 0.8647, 0.0031, 0.776], ["Tb", 0.5118, 0.9866, 0.7639], ["O", 0.8681, 0.3327, 0.5882], ["Tb", 0.0976, 0.1125, 0.5319], ["O", 0.6243, 0.6117, 0.4707], ["Tb", 0.524, 0.7148, 0.816], ["O", 0.0628, 0.6584, 0.9674], ["O", 0.7473, 0.5562, 0.5631], ["O", 0.903, 0.4993, 0.7749], ["Tb", 0.2145, 0.7482, 0.9413], ["Tb", 0.8164, 0.1263, 0.6043], ["O", 0.6583, 0.4492, 0.6948], ["O", 0.1498, 0.6559, 0.8819], ["O", 0.1282, 0.1307, 0.4618], ["O", 0.4115, 0.9191, 0.7076], ["O", 0.1872, 0.3985, 0.8764], ["O", 0.645, 0.2821, 0.8564], ["O", 0.5679, 0.7276, 0.9497], ["O", 0.5095, 0.193, 0.765], ["Tb", 0.4968, 0.5521, 0.9314], ["O", 0.1104, 0.8737, 0.8099], ["Tb", 0.7413, 0.436, 0.6294], ["O", 0.8766, 0.3918, 0.9757], ["Tb", 0.273, 0.99, 0.8469], ["O", 0.6787, 0.0281, 0.8354], ["O", 0.3039, 0.5763, 0.9495], ["Tb", 0.8086, 0.1827, 0.8235], ["O", 0.0421, 0.5304, 0.6051], ["O", 0.773, 0.9827, 0.5617], ["O", 0.6929, 0.7453, 0.8546], ["O", 0.2511, 0.026, 0.5562], ["O", 0.1588, 0.338, 0.7441], ["Tb", 0.2882, 0.2105, 0.7086], ["O", 0.1378, 0.8919, 0.8972], ["O", 0.4108, 0.3179, 0.5733], ["O", 0.3767, 0.6277, 0.6719], ["O", 0.646, 0.8344, 0.7746], ["O", 0.8933, 0.9074, 0.8741], ["Tb", 0.2672, 0.8017, 0.6784], ["O", 0.3916, 0.1116, 0.8878], ["Tb", 0.5654, 0.5634, 0.5391], ["Tb", 0.5216, 0.7123, 0.6272], ["Tb", 0.2687, 0.4152, 0.5241], ["O", 0.2383, 0.7678, 0.5129], ["O", 0.1695, 0.0814, 0.9602], ["Tb", 0.7864, 0.7754, 0.5596], ["O", 0.395, 0.6222, 0.7718], ["O", 0.323, 0.2476, 0.4903], ["Tb", 0.2506, 0.2367, 0.9216], ["O", 0.6371, 0.0075, 0.7031], ["Tb", 0.0346, 0.4978, 0.9137], ["O", 0.4143, 0.394, 0.7108], ["Tb", 0.7829, 0.5692, 0.7283], ["Tb", 0.8164, 0.5708, 0.8342], ["Tb", 0.0676, 0.032, 0.7662], ["Tb", 0.8097, 0.0985, 0.714], ["Tb", 0.7653, 0.327, 0.9175], ["O", 0.0787, 0.3096, 0.9462], ["O", 0.1051, 0.7833, 0.6291], ["Hf", 0.0265, 0.7839, 0.8603], ["O", 0.7672, 0.2549, 0.7537], ["Tb", 0.0482, 0.7317, 0.7576], ["O", 0.9049, 0.7423, 0.8079], ["Tb", 0.5857, 0.0972, 0.8956], ["Tb", 0.2487, 0.5097, 0.7386], ["Tb", 0.7524, 0.0191, 0.4965], ["Tb", 0.9189, 0.491, 0.5404], ["Tb", 0.5873, 0.2677, 0.705], ["O", 0.6038, 0.2271, 0.9495], ["O", 0.7534, 0.8232, 0.4924], ["O", 0.2436, 0.1057, 0.7849], ["O", 0.8531, 0.1635, 0.8936], ["Tb", 0.3144, 0.1607, 0.6033], ["O", 0.9053, 0.4813, 0.6766], ["O", 0.4804, 0.0576, 0.5899], ["O", 0.6988, 0.2252, 0.4982], ["O", 0.2395, 0.0629, 0.6608], ["Tb", 0.7563, 0.7888, 0.9192], ["O", 0.3858, 0.8537, 0.6245], ["Hf", 0.7743, 0.8829, 0.8153], ["O", 0.3516, 0.8705, 0.975], ["O", 0.5478, 0.7473, 0.5584], ["Tb", 0.1404, 0.6872, 0.5625], ["O", 0.4535, 0.1689, 0.6673], ["O", 0.6397, 0.5396, 0.785], ["O", 0.0989, 0.5055, 0.4996], ["O", 0.6824, 0.9701, 0.9407], ["O", 0.6786, 0.497, 0.9478], ["O", 0.1506, 0.5925, 0.7902], ["O", 0.471, 0.4353, 0.4956], ["O", 0.3407, 0.3869, 0.8069], ["Tb", 0.0606, 0.9931, 0.6552], ["Tb", 0.9617, 0.3359, 0.7415], ["Tb", 0.5293, 0.356, 0.8057], ["O", 0.8385, 0.7266, 0.6295], ["Tb", 0.2765, 0.5492, 0.8418], ["O", 0.3924, 0.8784, 0.4696], ["O", 0.883, 0.4276, 0.8744], ["O", 0.8863, 0.3949, 0.4759], ["O", 0.9085, 0.6646, 0.8915], ["O", 0.4237, 0.8888, 0.8189], ["Tb", 0.1748, 0.2752, 0.8175], ["Hf", 0.9951, 0.6436, 0.6541], ["Hf", 0.7587, 0.8298, 0.674], ["O", 0.9926, 0.219, 0.797], ["O", 0.8929, 0.7282, 0.709], ["O", 0.4634, 0.5792, 0.8654], ["O", 0.1106, 0.8912, 0.7172], ["O", 0.2322, 0.3175, 0.6499], ["O", 0.0061, 0.1444, 0.7064], ["O", 0.6311, 0.8766, 0.6323], ["Tb", 0.4125, 0.9094, 0.5431], ["O", 0.8822, 0.8656, 0.9728], ["O", 0.5398, 0.0363, 0.4973], ["Tb", 0.503, 0.2291, 0.5172], ["O", 0.1442, 0.1388, 0.8706], ["Tb", 0.3705, 0.4515, 0.6271], ["O", 0.9536, 0.6876, 0.5435], ["Tb", 0.0107, 0.0539, 0.9116], ["Tb", 0.0526, 0.3274, 0.6187], ["O", 0.952, 0.0136, 0.4969], ["O", 0.6416, 0.6961, 0.6909], ["O", 0.129, 0.6336, 0.6997]]}, "structure_after_r2scan": {"lattice_angstrom": [[11.115, 0.0, 0.0], [0.0, 11.115, 0.0], [0.0, 0.0, 31.335]], "sites_fractional": [["Ga", 0.011, 0.0179, 0.4411], ["Ga", 0.246, 0.2189, 0.4392], ["Ga", 0.0106, 0.4717, 0.4476], ["Ga", 0.2614, 0.7779, 0.4546], ["Ga", 0.4894, 0.9747, 0.4426], ["Ga", 0.7657, 0.2899, 0.45], ["Ga", 0.5132, 0.5032, 0.4428], ["Ga", 0.7178, 0.7212, 0.4447], ["P", 0.1335, 0.3667, 0.3993], ["As", 0.3871, 0.1164, 0.3961], ["P", 0.1252, 0.8733, 0.4031], ["As", 0.3645, 0.6262, 0.4052], ["P", 0.6303, 0.3779, 0.3993], ["As", 0.8631, 0.1325, 0.4013], ["P", 0.6246, 0.8662, 0.3983], ["As", 0.8837, 0.6203, 0.4056], ["Ga", 0.0028, 0.2481, 0.3555], ["Ga", 0.2435, 0.9958, 0.3554], ["Ga", 0.0038, 0.7483, 0.3576], ["Ga", 0.2461, 0.5021, 0.3561], ["Ga", 0.51, 0.2522, 0.3545], ["Ga", 0.7432, 0.9991, 0.3554], ["Ga", 0.4965, 0.7442, 0.3561], ["Ga", 0.7527, 0.5052, 0.3562], ["P", 0.125, 0.125, 0.3104], ["As", 0.375, 0.375, 0.3104], ["P", 0.125, 0.625, 0.3104], ["As", 0.375, 0.875, 0.3104], ["P", 0.625, 0.125, 0.3104], ["As", 0.875, 0.375, 0.3104], ["P", 0.625, 0.625, 0.3104], ["As", 0.875, 0.875, 0.3104], ["Ga", 0.0044, 0.0, 0.266], ["Ga", 0.2456, 0.25, 0.266], ["Ga", 0.0044, 0.5, 0.266], ["Ga", 0.2456, 0.75, 0.266], ["Ga", 0.5044, 0.0, 0.266], ["Ga", 0.7456, 0.25, 0.266], ["Ga", 0.5044, 0.5, 0.266], ["Ga", 0.7456, 0.75, 0.266], ["P", 0.125, 0.375, 0.2217], ["As", 0.375, 0.125, 0.2217], ["P", 0.125, 0.875, 0.2217], ["As", 0.375, 0.625, 0.2217], ["P", 0.625, 0.375, 0.2217], ["As", 0.875, 0.125, 0.2217], ["P", 0.625, 0.875, 0.2217], ["As", 0.875, 0.625, 0.2217], ["Ga", 0.0044, 0.25, 0.1774], ["Ga", 0.2456, 0.0, 0.1774], ["Ga", 0.0044, 0.75, 0.1774], ["Ga", 0.2456, 0.5, 0.1774], ["Ga", 0.5044, 0.25, 0.1774], ["Ga", 0.7456, 0.0, 0.1774], ["Ga", 0.5044, 0.75, 0.1774], ["Ga", 0.7456, 0.5, 0.1774], ["P", 0.125, 0.125, 0.133], ["As", 0.375, 0.375, 0.133], ["P", 0.125, 0.625, 0.133], ["As", 0.375, 0.875, 0.133], ["P", 0.625, 0.125, 0.133], ["As", 0.875, 0.375, 0.133], ["P", 0.625, 0.625, 0.133], ["As", 0.875, 0.875, 0.133], ["Ga", 0.0009, 0.0049, 0.0865], ["Ga", 0.247, 0.2497, 0.0865], ["Ga", 0.0051, 0.5029, 0.0875], ["Ga", 0.245, 0.7474, 0.0879], ["Ga", 0.5039, 0.0048, 0.0883], ["Ga", 0.7468, 0.2454, 0.0868], ["Ga", 0.5061, 0.502, 0.0892], ["Ga", 0.737, 0.7537, 0.0896], ["P", 0.1322, 0.3837, 0.0406], ["As", 0.3821, 0.1285, 0.0407], ["P", 0.1216, 0.8737, 0.0445], ["As", 0.386, 0.6298, 0.0429], ["P", 0.6246, 0.3754, 0.0449], ["As", 0.8729, 0.1268, 0.0355], ["P", 0.6224, 0.8803, 0.0433], ["As", 0.8602, 0.6254, 0.0463], ["Ga", 0.9904, 0.2842, 0.9966], ["Ga", 0.2563, 0.9896, 0.0012], ["Ga", 0.9753, 0.7613, 0.0046], ["Ga", 0.2859, 0.4834, 0.9972], ["Ga", 0.5045, 0.2672, 0.9956], ["Ga", 0.7535, 0.973, 0.9927], ["Ga", 0.4851, 0.7863, 0.9957], ["Ga", 0.7553, 0.4861, 0.9999], ["O", 0.384, 0.3643, 0.9692], ["O", 0.5501, 0.5102, 0.614], ["O", 0.7319, 0.2247, 0.6569], ["O", 0.8512, 0.9705, 0.6587], ["Tb", 0.5061, 0.5638, 0.7182], ["O", 0.007, 0.1145, 0.6028], ["Hf", 0.4848, 0.9937, 0.6571], ["O", 0.1437, 0.2862, 0.5618], ["O", 0.3014, 0.5525, 0.5728], ["O", 0.8537, 0.9959, 0.7771], ["Tb", 0.5013, 0.9927, 0.7692], ["O", 0.8603, 0.3219, 0.5873], ["Tb", 0.096, 0.1096, 0.5308], ["O", 0.6169, 0.6093, 0.4705], ["Tb", 0.5142, 0.7099, 0.8162], ["O", 0.0539, 0.6549, 0.9693], ["O", 0.7385, 0.5449, 0.5596], ["O", 0.9027, 0.4942, 0.7755], ["Tb", 0.204, 0.7482, 0.943], ["Tb", 0.8098, 0.1163, 0.6041], ["O", 0.6541, 0.4393, 0.6966], ["O", 0.134, 0.655, 0.8843], ["O", 0.122, 0.1294, 0.4596], ["O", 0.4049, 0.9182, 0.7101], ["O", 0.1746, 0.3921, 0.8816], ["O", 0.637, 0.2846, 0.8577], ["O", 0.5546, 0.7197, 0.9481], ["O", 0.4954, 0.202, 0.7695], ["Tb", 0.4937, 0.5379, 0.931], ["O", 0.0984, 0.8686, 0.8118], ["Tb", 0.7341, 0.4242, 0.6308], ["O", 0.8824, 0.4011, 0.9748], ["Tb", 0.2594, 0.9834, 0.8496], ["O", 0.6587, 0.0249, 0.8325], ["O", 0.297, 0.5732, 0.9461], ["Tb", 0.7932, 0.1787, 0.8226], ["O", 0.0418, 0.5209, 0.6049], ["O", 0.768, 0.9694, 0.561], ["O", 0.6822, 0.7392, 0.8552], ["O", 0.2462, 0.0185, 0.556], ["O", 0.1494, 0.3269, 0.7455], ["Tb", 0.2793, 0.2056, 0.7091], ["O", 0.1206, 0.8896, 0.8994], ["O", 0.405, 0.3176, 0.5734], ["O", 0.3736, 0.6277, 0.6706], ["O", 0.6325, 0.8311, 0.7752], ["O", 0.8746, 0.901, 0.8744], ["Tb", 0.2637, 0.7986, 0.6798], ["O", 0.3812, 0.111, 0.8893], ["Tb", 0.5515, 0.5538, 0.5408], ["Tb", 0.5176, 0.7132, 0.6275], ["Tb", 0.264, 0.4093, 0.5241], ["O", 0.233, 0.7569, 0.5112], ["O", 0.1706, 0.0719, 0.9617], ["Tb", 0.7802, 0.7598, 0.5549], ["O", 0.3939, 0.6128, 0.7718], ["O", 0.3152, 0.2357, 0.4922], ["Tb", 0.2418, 0.2273, 0.924], ["O", 0.6097, 0.0413, 0.7074], ["Tb", 0.018, 0.4975, 0.9168], ["O", 0.4039, 0.3914, 0.7103], ["Tb", 0.7776, 0.5607, 0.7293], ["Tb", 0.8064, 0.5642, 0.8344], ["Tb", 0.0582, 0.0257, 0.7676], ["Tb", 0.7999, 0.0869, 0.7144], ["Tb", 0.7636, 0.3202, 0.9183], ["O", 0.0422, 0.2629, 0.9419], ["O", 0.0996, 0.7742, 0.6302], ["Hf", 0.0116, 0.783, 0.8622], ["O", 0.7629, 0.2476, 0.7529], ["Tb", 0.0421, 0.7241, 0.7596], ["O", 0.893, 0.7368, 0.8083], ["Tb", 0.5786, 0.0952, 0.8962], ["Tb", 0.2435, 0.4991, 0.7436], ["Tb", 0.7493, 0.0138, 0.4961], ["Tb", 0.9133, 0.4763, 0.5398], ["Tb", 0.5784, 0.2575, 0.7078], ["O", 0.5976, 0.2281, 0.9497], ["O", 0.7546, 0.8186, 0.4888], ["O", 0.2345, 0.098, 0.7884], ["O", 0.8312, 0.1512, 0.8927], ["Tb", 0.3077, 0.1573, 0.6034], ["O", 0.9018, 0.47, 0.6764], ["O", 0.4767, 0.0584, 0.5885], ["O", 0.692, 0.2203, 0.4964], ["O", 0.2384, 0.0519, 0.6611], ["Tb", 0.7445, 0.7791, 0.9207], ["O", 0.3808, 0.8539, 0.6248], ["Hf", 0.7612, 0.8779, 0.8166], ["O", 0.3485, 0.8659, 0.9755], ["O", 0.549, 0.7432, 0.5585], ["Tb", 0.1355, 0.6799, 0.5622], ["O", 0.4417, 0.1739, 0.6651], ["O", 0.6376, 0.5368, 0.7853], ["O", 0.0943, 0.4958, 0.4987], ["O", 0.6703, 0.9641, 0.9416], ["O", 0.6814, 0.5014, 0.9472], ["O", 0.1475, 0.5916, 0.7945], ["O", 0.4634, 0.4274, 0.4935], ["O", 0.319, 0.3884, 0.8072], ["Tb", 0.0563, 0.985, 0.6556], ["Tb", 0.9528, 0.3271, 0.7407], ["Tb", 0.5143, 0.3712, 0.8105], ["O", 0.8389, 0.7099, 0.6254], ["Tb", 0.2645, 0.5423, 0.8483], ["O", 0.3852, 0.8767, 0.469], ["O", 0.8781, 0.4211, 0.8743], ["O", 0.8821, 0.3887, 0.4737], ["O", 0.8967, 0.6582, 0.8929], ["O", 0.4119, 0.8807, 0.8223], ["Tb", 0.1605, 0.269, 0.8199], ["Hf", 0.9977, 0.63, 0.655], ["Hf", 0.7671, 0.8093, 0.6691], ["O", 0.9813, 0.2102, 0.7973], ["O", 0.8928, 0.7183, 0.7072], ["O", 0.4659, 0.5477, 0.8628], ["O", 0.104, 0.8841, 0.7186], ["O", 0.2236, 0.3095, 0.6505], ["O", 0.0007, 0.1348, 0.7057], ["O", 0.6238, 0.8811, 0.639], ["Tb", 0.4107, 0.9066, 0.5436], ["O", 0.8764, 0.8651, 0.9728], ["O", 0.5361, 0.0285, 0.4973], ["Tb", 0.4979, 0.2197, 0.5189], ["O", 0.1336, 0.1327, 0.8723], ["Tb", 0.363, 0.4476, 0.6285], ["O", 0.9497, 0.6736, 0.5409], ["Tb", 0.9987, 0.059, 0.9158], ["Tb", 0.0434, 0.3176, 0.6203], ["O", 0.9494, 0.0098, 0.4959], ["O", 0.644, 0.686, 0.6886], ["O", 0.1264, 0.622, 0.7013]]}, "definitions": "The barrier for holes is the channel's valence edge less the insulator's, and that for electrons is the insulator's conduction edge less the channel's. By our own rule, the glass's valence edge passes over one filled level for every 20 anions, which in oxides usually puts it 0.2 to 0.7 eV under the highest, and with nitrogen can put it further. Its conduction edge passes over up to as many empty levels that are spread over fewer than ten atoms.", "run_times": ["r²SCAN and HSE06 on the channel's crystal in our DFT code (8 atoms): 49 s on 16 vCPUs (AMD EPYC).", "melt, quench and vibrations of the glass with PET-MAD, 6 runs (97 atoms): 772 to 885 s each on 4 vCPUs (Intel Xeon).", "r²SCAN relaxation of the glass in our DFT code, 6 runs (97 atoms): 144 to 736 s each on 16 vCPUs (AMD EPYC, Intel Xeon).", "levels of the glass in our DFT code, once with HSE06 and twice with dielectric-dependent PBE0, 6 runs (97 atoms): 218 to 543 s each on 16 vCPUs (AMD EPYC, Intel Xeon).", "melt and quench of the insulator on the channel with PET-MAD, 10 runs (220 atoms): 652 to 1,135 s each on 16 vCPUs (AMD EPYC, Intel Xeon).", "r²SCAN relaxation of the stack in our DFT code, 10 runs (220 atoms): 231 to 627 s each on 16 vCPUs (AMD EPYC, Intel Xeon)."]}